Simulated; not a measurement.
{"formula": "C10H14N2NiO6", "space_group": "P2_1", "property": "relaxed structure and formation energy", "method": {"name": "r²SCAN+rVV10", "program": "dft", "known_error": "On molecular and organic crystals with hydrogen in our tests, none with a Hubbard U, it put 14 formation energies 0.1 eV per atom below their measured enthalpies, and made volumes 5% too small, on average. Its competing phases and elements may have used one too. Put on one zero, their energies agreed within 0.13 meV per atom in nine of ten, but about one magnetic run in fifty ended in another state."}, "notes": ["The hull is built from a list of measured and predicted phases of these elements, in the same method. Most of those were relaxed by a learned potential and then loosely by DFT, which in a few left the potential's cell as it was.", "In our tests the cohesive energies of 22 transition metals missed by 0.4 eV per atom on average, and a compound carries its elements' errors in proportion.", "The formation energy leaves out zero-point energy, which matters with so much hydrogen, and in our tests those of compounds rich in N–H bonds lay 0.06 to 0.19 eV per atom below their measured enthalpies.", "An organic compound can lie far above the hull and still keep, since its bonds change only over high barriers.", "The groups are judged by their atoms' distances, and leave out bonds to metals.", "A label such as N1 counts that element's sites, in the structure's order.", "The formation energy is relative to N₂ molecules, H₂ molecules, ferromagnetic fcc Ni, graphite and O₂ molecules.", "Our list of phases has no other structure of this formula, so none was compared.", "Without a U, the gap in r²SCAN+rVV10 of a compound with moments on an open d shell can be several times too narrow.", "r²SCAN+rVV10 can choose the wrong magnetic order, or give one to a crystal that really has none."], "structure": {"cell": {"a": 5.913, "b": 11.79, "c": 9.178, "beta": 96.79}, "sites": [["N", "2a", 0.0263, 0, 0.1958], ["N", "2a", 0.0669, 0.032, 0.7519], ["H", "2a", 0.0449, 0.6649, 0.7429], ["H", "2a", 0.0603, 0.2762, 0.7388], ["H", "2a", 0.1365, 0.4724, 0.7973], ["H", "2a", 0.1892, 0.723, 0.2014], ["H", "2a", 0.2462, 0.1313, 0.2742], ["H", "2a", 0.2406, 0.4519, 0.3028], ["H", "2a", 0.248, 0.4837, 0.5713], ["H", "2a", 0.2413, 0.8998, 0.3478], ["H", "2a", 0.3178, 0.6473, -0.0122], ["H", "2a", 0.3773, 0.1135, 0.7861], ["H", "2a", 0.3993, 0.1515, 0.5225], ["H", "2a", 0.3844, 0.8234, 0.8987], ["H", "2a", 0.4278, 0.2322, 0.098], ["H", "2a", 0.4024, 0.5258, 0.03], ["Ni", "2a", 0.0392, 0.0242, 0.9711], ["C", "2a", 0.0641, 0.2828, 0.9666], ["C", "2a", 0.0664, 0.7923, 0.1861], ["C", "2a", 0.0747, 0.0731, 0.4527], ["C", "2a", 0.079, 0.0985, 0.2921], ["C", "2a", 0.1033, 0.4963, 0.347], ["C", "2a", 0.1063, 0.5151, 0.4962], ["C", "2a", 0.184, 0.9046, 0.23], ["C", "2a", 0.243, 0.0856, 0.7034], ["C", "2a", 0.2532, 0.1071, 0.5559], ["C", "2a", 0.3971, 0.9202, 0.1526], ["O", "2a", 0.0885, 0.3652, 0.0535], ["O", "2a", 0.1581, 0.188, 0.001], ["O", "2a", 0.2909, 0.5833, 0.0538], ["O", "2a", 0.3636, 0.962, 0.0222], ["O", "2a", 0.4096, 0.7453, 0.871], ["O", "2a", 0.416, 0.39, 0.7851]], "relaxed_in": "r²SCAN+rVV10", "before_relaxation": {"source": "a measured one from the Crystallography Open Database", "space_group": "P2_1", "cell": {"a": 6.028, "b": 12.002, "c": 9.269, "beta": 97.55}, "sites": [["N", "2a", 0.0229, 0, 0.1985], ["N", "2a", 0.0589, 0.0348, 0.7548], ["H", "2a", 0.0294, 0.6545, 0.7308], ["H", "2a", 0.0356, 0.2775, 0.7471], ["H", "2a", 0.1168, 0.4756, 0.7902], ["H", "2a", 0.1833, 0.7379, 0.1956], ["H", "2a", 0.2242, 0.1223, 0.2853], ["H", "2a", 0.2239, 0.4604, 0.3154], ["H", "2a", 0.224, 0.4892, 0.5573], ["H", "2a", 0.2259, 0.9032, 0.3367], ["H", "2a", 0.3189, 0.6469, 0.018], ["H", "2a", 0.3506, 0.1094, 0.7739], ["H", "2a", 0.3661, 0.141, 0.5331], ["H", "2a", 0.4008, 0.8337, 0.8813], ["H", "2a", 0.4241, 0.2409, 0.0977], ["H", "2a", 0.4257, 0.5314, 0.0368], ["Ni", "2a", 0.0323, 0.0267, 0.9762], ["C", "2a", 0.0582, 0.285, 0.969], ["C", "2a", 0.0685, 0.795, 0.1848], ["C", "2a", 0.072, 0.0698, 0.4579], ["C", "2a", 0.0764, 0.095, 0.2976], ["C", "2a", 0.1044, 0.4987, 0.3462], ["C", "2a", 0.1049, 0.5149, 0.4918], ["C", "2a", 0.1803, 0.9055, 0.2313], ["C", "2a", 0.2321, 0.0857, 0.7064], ["C", "2a", 0.2428, 0.1045, 0.5615], ["C", "2a", 0.3911, 0.9252, 0.1562], ["O", "2a", 0.086, 0.3674, 0.0515], ["O", "2a", 0.1393, 0.1915, 0.006], ["O", "2a", 0.297, 0.5826, 0.0495], ["O", "2a", 0.3548, 0.9704, 0.0295], ["O", "2a", 0.4131, 0.7493, 0.8663], ["O", "2a", 0.427, 0.3937, 0.7826]]}}, "values": {"formation_energy_eV_per_atom": -0.498, "energy_above_hull_meV_per_atom": 136, "cohesive_energy_eV_per_atom": 4.78, "band_gap_eV": 2.63, "gap_is_direct": false, "least_direct_gap_eV": 2.68, "density_g_per_cm3": 1.66, "volume_Å3_per_atom": 9.63, "magnetic_order": "antiferromagnetic", "kind_of_order_is_decided_in_this_method": true, "net_moment_μB_per_formula_unit": 0.0, "covalent_groups_of_non_metals_per_formula_unit": {"C10H10N2O4": 1, "H2O": 2}, "dimensions_of_bonding": 2, "is_polar": true, "nearest_neighbours_Å": {"H–O": 0.97, "N–H": 1.03, "H–C": 1.08, "C–O": 1.24, "N–C": 1.34, "C–C": 1.38, "Ni–O": 2.02}, "neighbours": {"N1": "1 H at 1.03 Å, 2 C at 1.47 Å (C–N–C 113°) and 1 Ni at 2.09 Å", "N2": "2 C at 1.34 Å (118° apart) and 1 Ni at 2.04 Å", "H1, H2, H4, H5, H6, H7, H8, H10 and H11": "1 C at 1.08 to 1.10 Å", "H3": "1 N at 1.03 Å, facing 1 O at 1.93 Å (N–H···O 168°)", "H9 and H14": "1 O at 0.99 Å, facing 1 O at 1.69 to 1.71 Å (O–H···O 163 to 170°)", "H12": "1 O at 0.97 Å, facing 1 O at 2.00 Å (O–H···O 161°)", "H13": "1 O at 0.98 Å, facing 1 O at 1.81 Å (O–H···O 165°)", "Ni": "4 O (1 at 2.02 and 3 at 2.06 Å) and 2 N at 2.04 and 2.09 Å [NiO₄N₂ octahedron, angles 82 to 93°]", "C1 and C10": "2 O at 1.24 to 1.29 Å (121 to 125° apart) and 1 C at 1.52 to 1.53 Å", "C2": "2 H at 1.09 Å (106° apart) and 2 C at 1.52 and 1.53 Å (C–C–C 118°)", "C3": "3 C (1 at 1.39, 1 at 1.40 and 1 at 1.51 Å)", "C4": "2 H at 1.09 Å (107° apart), 1 N at 1.47 Å and 1 C at 1.51 Å (N–C–C 114°)", "C5 and C8": "1 H at 1.08 Å, 1 N at 1.34 Å and 1 C at 1.38 Å (N–C–C 122 to 123°)", "C6 and C9": "1 H at 1.08 to 1.09 Å and 2 C at 1.38 to 1.40 Å (C–C–C 119 to 120°)", "C7": "1 H at 1.10 Å, 1 N at 1.47 Å and 2 C at 1.53 Å", "O1, O2 and O4": "1 C at 1.25 to 1.29 Å and 1 Ni at 2.02 to 2.06 Å (C–O–Ni 113 to 131°)", "O3": "2 H at 0.99 Å (103° apart) and 1 Ni at 2.06 Å", "O5": "2 H at 0.97 and 0.98 Å (104° apart)", "O6": "1 C at 1.24 Å"}, "lowest_mixture_of_other_formulas": [{"formula": "(NH4)2CO3·H2O", "space_group": "Pnma", "share_of_atoms": 0.515, "formation_energy_eV_per_atom": -0.855, "structure_is_from": "OQMD"}, {"formula": "C", "share_of_atoms": 0.273}, {"formula": "H2O", "space_group": "R-3", "share_of_atoms": 0.182, "formation_energy_eV_per_atom": -1.067, "structure_is_from": "the Materials Project"}, {"formula": "Ni", "share_of_atoms": 0.03}], "energy_above_that_mixture_meV_per_atom": 136}, "measured": ["Measured at an unlisted temperature: a = 6.028 Å, b = 12.002 Å, c = 9.269 Å and β = 97.55° (Yang et al., CrystEngComm, 2011; COD 7205482). The relaxed volume is 4.4% smaller. In the measured cell, the relaxed fractional coordinates put every atom but H within 0.13 Å of its measured place, and every H within 0.28 Å. A measured place of H is often rough, above all where it was found with X-rays, which hardly see H and put it too near the atom that it is bonded to."], "notes_on_the_results": {"notes": ["DFT reaches this structure both by itself and after a learned potential has taken the relaxation's first steps. No distortion of lower symmetry was looked for, except any that an order of spins or orbitals brings, so the crystal may be unstable against one.", "The strongest bonds, judged by their lengths, form layers and separate H₂O groups, and the shortest contact between those is H–O at 1.69 Å. That joins two of one kind of part, and not parts of different kinds. Between atoms other than H it is O–O at 2.65 Å.", "The band gap is indirect, from the zone-boundary point k = (0, 0.5, 0) to the zone-boundary point k = (0.5, 0.5, 0). The least direct gap lies at the zone-boundary point k = (0.5, 0.5, 0). Here k is in the reciprocal axes of the conventional cell."]}, "run_times": {"relaxation_and_ground_state": ["The learned potential PET-OMat, first guess at the structure, which DFT may not use (66 atoms): 42 s on 4 vCPUs (AMD EPYC).", "r²SCAN+rVV10 single point, 20 runs: from 16 s (66 atoms, 16 k-points, spin-polarised, light settings) to 34 s (132 atoms, 6 k-points, spin-polarised, light settings) on 16 vCPUs (AMD EPYC), summing to 7.5 min.", "r²SCAN+rVV10 relaxation, 4 runs (66 atoms, spin-polarised): from 61 s (12 k-points, 10 steps) to 2.6 min (60 k-points, 5 steps) on 16 vCPUs (AMD EPYC), summing to 6.0 min.", "r²SCAN+rVV10 single point with band energies, 3 runs (66 atoms, 60 k-points, spin-polarised): from 1.9 min (bands at 67 k-points) to 3.1 min (bands at 93 k-points) on 16 vCPUs (AMD EPYC), summing to 7.0 min.", "Together these used 5.5 vCPU-hours."]}}